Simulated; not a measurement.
{"formula": "Ca3Pd4Al4", "space_group": "Immm", "property": "optical response and colour of a metal", "method": {"name": "r²SCAN", "program": "dft", "known_error": "In our tests on 21 metals, its reflectance near 633 nm missed the measured one by 4 percentage points in the median, but by 19 to 28 in copper, TiN and AuAl₂, and in an earlier test by 38 in VN."}, "notes": ["The spectrum is that of independent particles, without local fields or spin–orbit coupling. The free electrons' damping isn't calculated, but taken as 0.1 eV. The transitions between bands are smeared by 0.1 eV, and their lifetimes, which would smooth peaks and dips, are left out.", "A reflectance is a flat surface's at normal incidence, and the colour is that of its mirror reflection in daylight. They and ε are means over polarisations. The film is free-standing and has that mean ε, and the sunlight is AM1.5G. The sphere is far smaller than the wavelength, and a value for a range is a mean over photon energy. The dip is the lowest clear local minimum from 390 to 750 nm, and its place is only rough.", "The lowest plasmon is taken as the first energy at which ε₁ rises through zero with an ε₂ under 2, or under 5 if that zero is sharp. The strongest peak of energy loss can lie far higher. Over 8 eV ε₁ often grazes zero, so the plasmon can be many eV wide, and another zero could have counted. Its energy hasn't been tested against measurement."], "values": {"unscreened_plasma_energy_of_free_electrons_eV": 4.18, "least_unscreened_plasma_energy_over_polarisations_eV": 3.74, "polarisation_of_plasmon_and_onset": "along a", "lowest_plasmon_eV": 12.55, "interband_onset_eV": null, "reflectance_percent": {"450 nm": 48, "550 nm": 60, "633 nm": 62, "650 nm": 63}, "permittivity_at_633_nm": {"ε1": -8.2, "ε2": 13}, "dip_in_reflectance": {"wavelength_nm": 410, "reflectance_percent": 42}, "interband_ε2": {"0.5 eV": 79, "0.75 eV": 39, "1 eV": 35, "1.25 eV": 28, "1.5 eV": 19, "2 eV": 13, "3 eV": 8.5, "5 eV": 4.2}, "plasmonic_quality_−ε1/ε2_at_633_nm": 0.62, "colour_CIELAB": {"L*": 81, "a*": -1, "b*": 11, "C*": 11}, "sunlight_absorbed_by_an_opaque_piece_percent": 35, "daylight_through_a_10_nm_film_percent": 36, "width_of_hyperbolic_range_eV": 0.0, "absorption_of_a_small_sphere_in_water_um2_per_um3": {"400 to 700 nm": 26, "700 to 1350 nm": 5.2}, "mean_interband_ε2_from_800_to_2500_nm": 36}, "structure": {"cell": {"a": 4.255, "b": 7.204, "c": 13.915}, "sites": [["Ca", "2a", 0, 0, 0], ["Ca", "4j", 0.5, 0, 0.3813], ["Pd", "4h", 0, 0.1986, 0.5], ["Pd", "4i", 0, 0, 0.217], ["Al", "8l", 0, 0.3066, 0.3214]], "relaxed_in": "r²SCAN", "starting_structure": "a calculated one from the Alexandria database"}, "ground_state": {"method": "r²SCAN", "program": "dft", "energy_above_hull_meV_per_atom": 46, "magnetic_order": "none"}, "notes_on_the_results": {"notes": ["The free electrons' plasma energy is 4.18 eV (4.7 along a, 3.7 along b and 4.1 along c). The plasmon is given for light polarised along a, where the crystal conducts best. That polarisation's ε₁ first rises through zero at 2.62 eV, but with an ε₂ of 7.8 that is too damped to count as a plasmon. The lowest zero that is sharp, or has little loss, is the plasmon at 12.55 eV.", "Up to 8 eV, the mean ε₂ of the transitions between bands has a local peak of 10 at 3.4 eV. For light polarised along a, the ε₂ of the transitions between bands is already over 1 at 0.3 eV, the lowest energy that is looked at, so no onset is given. A clear window, in which it stays under 1 just above the plasmon, is looked for only where the plasmon lies under 5 eV.", "At 633 nm, by axis, ε is −4.3 + 12i along a, −9.9 + 15i along b and −10 + 12i along c. Depending on the polarisation, it reflects 54% along a, 65% along b and 67% along c, a contrast of 13 points.", "Between 0.5 and 5 eV, a small sphere of it in water absorbs with its most prominent peak at 2.86 eV, where its cross-section for each volume is 39 μm² per μm³ and ε is −2.2 + 5.3i for the polarisation that absorbs most. By 5 eV that cross-section has risen further, to 103. The sphere's plasmon needs ε₁ near −3.5 and a small ε₂.", "From 2.62 eV to 3.38 eV, ε₁ is negative for one polarisation and positive for another. But to count as hyperbolic it has to be larger in size than ε₂ in both, and no such range is 0.05 eV wide. Within that stretch it comes nearest at 2.88 eV, where ε is 2.7 + 10i along a, −1.9 + 5.3i along b and −4.3 + 7.2i along c."]}, "run_times": {"this_property": ["r²SCAN single point with independent-particle optics (11 atoms, 288 k-points, 144-point k-mesh for the optics, 156 bands, k·p interpolation between the k-points): 2.0 min on 4 vCPUs (AMD EPYC)."]}}